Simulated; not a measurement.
{"formula": "NpAs", "space_group": "Fm-3m", "property": "plasma frequency and Fermi velocity", "method": {"name": "r²SCAN", "program": "The DFT code and BoltzTraP2 26.3.1", "known_error": "In our tests on 28 metals, its plasma frequencies missed the measured ones by 13% in the median and were mostly too high, most of all in the magnets Fe and FeSn, at 1.7 and 2.6 times the measured."}, "notes": ["In reality an actinide's 5f bands are much changed by spin–orbit coupling and by correlation, which are left out, so these figures are only a rough guide wherever those bands reach the Fermi level.", "These are the figures of the magnetic order that is given, and can change much with that order.", "The remaining notes are on the crystal's structure and ground state.", "A partly filled 5f shell has several states in r²SCAN, and a calculation can end in one that is up to 0.1 eV per atom above the lowest, with another gap and another ranking of the magnetic orders. In our tests, r²SCAN's volumes for metals with moments on uranium, plutonium or americium ran from 6% too small to 15% too large.", "The ground state's moments on neptunium are the spins alone, without the orbital moments that spin–orbit coupling brings. The real moments on neptunium, and their order, may be quite different, and in many such metals they vanish.", "DFT can miss strong correlation in the 5f bands of neptunium, so the real states at the Fermi level may be quite different.", "r²SCAN can give a metal moments that are too large, or that the real one lacks, and can choose the wrong order."], "caution": "The crystal's structure or ground state is in some doubt; see the notes after the results.", "structure": {"cell": {"a": 5.955}, "sites": [["Np", "4a", 0, 0, 0], ["As", "4b", 0.5, 0.5, 0.5]], "relaxed_in": "r²SCAN", "starting_structure": "a measured one from the Crystallography Open Database"}, "values": {"plasma_frequency_eV": 1.73, "rms_fermi_velocity_1e5_m_per_s": 4.74, "resistivity_times_mean_free_path_1e-16_ohm_m2": 79.3, "spin_polarisation_of_current_percent": -7}, "ground_state": {"method": "r²SCAN", "program": "dft", "energy_above_hull_meV_per_atom": 0, "magnetic_order": "ferromagnetic", "kind_of_order_is_decided_in_this_method": false}, "notes_on_the_results": {"notes": ["BoltzTraP2 interpolated the bands from 2736 irreducible k-points. The sums over the Fermi surface are at 300 K, without spin–orbit coupling, averaged over domains. The plasma frequency is Drude's, unscreened. All electrons are taken to have one mean free path λ, which isn't calculated. Correlations that make electrons heavier are left out.", "The mean plasma frequency is 1.18 eV for the majority spin and 1.27 eV for the minority spin, which add in squares. In these sums the two spins have 0.08 and 0.06 states per eV and atom, with root-mean-square velocities of 4.22 and 5.38 × 10⁵ m/s. With one relaxation time, the current's spin polarisation is 7%, in favour of the minority spin.", "The remaining notes are on the crystal's structure and ground state.", "Its volume ends 7% larger than in the measured structure from which it began, which is beyond the usual error.", "A distortion to a lower symmetry strains the crystal by up to 1.4%, which is averaged out in the structure that is given.", "Spin–orbit coupling takes the ground state's density of states at the Fermi level from 0.13 to 0.18 per eV per atom.", "The search for the ground state also went on from the structure and moments of another calculation of this crystal, which had ended lower than its usual starts, and whose times aren't counted here. That calculation began from its own structure, in space group R-3m, which may have been a measured one."]}, "run_times": {"this_property": ["r²SCAN single point with band energies, 8 runs (2 atoms, 16×16×16 k-mesh, spin-polarised): from 81 s (bands at 1,024 k-points) to 2.1 min (bands at 1,368 k-points) on 4 vCPUs (Intel Xeon), summing to 13 min.", "BoltzTraP2, band interpolation and Boltzmann transport, 4 runs (2 atoms, 5 bands): from 8 s (146 irreducible k-points) to 51 s (2,736 irreducible k-points) on 4 vCPUs, summing to 82 s.", "Together these used 57 vCPU-minutes."]}}